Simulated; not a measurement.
{"formula": "SrLaAsS", "space_group": "R3m", "property": "Pockels effect", "method": {"name": "r²SCAN perturbation theory for χ⁽²⁾, the Raman tensors and the Born charges, and r²SCAN+rVV10 finite displacements for the vibrations at Γ, in a clamped cell at 0 K and at low optical frequency", "program": "The DFT code, with our own scripts for combining those by Veithen, Gonze and Ghosez's formula", "known_error": "In our tests on three crystals whose gaps in r²SCAN are under 1.5 eV, CdSe's r was 0.9 times the measured one, GaAs's 1.4 times, and CuCl's had the wrong sign."}, "notes": ["r is in Voigt's notation, with x along a and z along c. Symmetry gives the entries that aren't listed, and all change sign in the inverted crystal.", "Each largest value is over all polarisations of the light and directions of the field. The field's sense, which isn't given, is the one that makes r positive, and its parts' signs follow that.", "A field E changes the refractive index n by −n³rE/2."], "caution": "The crystal's structure or ground state is in some doubt; see the notes after the results.", "values": {"largest_r_pm_per_V": 3.84, "largest_n3r_pm_per_V": 67.7, "largest_n3r_over_the_permittivity_along_the_field_pm_per_V": 4.36, "of_the_largest_r": {"light_polarised": "along c", "field": "along c", "electrons_part_pm_per_V": 1.69, "ions_part_pm_per_V": 2.16, "clamped_permittivity_along_the_field": 15.5, "vibrations_that_give_most": [{"frequency_cm-1": 171, "part_pm_per_V": 1.84, "kinetic_energy": "57% on La, 29% on Sr and 12% on As"}, {"frequency_cm-1": 155, "part_pm_per_V": 0.63, "kinetic_energy": "45% on Sr, 41% on As and 12% on S"}, {"frequency_cm-1": 213, "part_pm_per_V": -0.32, "kinetic_energy": "76% on S and 24% on As"}]}, "r_pm_per_V": {"r33": -3.84, "r13": -2.34, "r22": -0.87, "r51": -0.83}, "electrons_parts_pm_per_V": {"r33": -1.69, "r13": 0.45, "r22": -1.3, "r51": 0.53}, "ions_parts_pm_per_V": {"r33": -2.16, "r13": -2.79, "r22": 0.42, "r51": -1.36}, "refractive_indices_for_light_polarised": {"across c": 2.839, "along c": 2.602}}, "structure": {"cell": {"a": 4.339, "c": 21.114}, "sites": [["Sr", "3a", 0, 0, 0], ["La", "3a", 0, 0, 0.4989], ["As", "3a", 0, 0, 0.7552], ["S", "3a", 0, 0, 0.2475]], "relaxed_in": "r²SCAN+rVV10", "starting_structure": "a calculated one from the Alexandria database"}, "ground_state": {"method": "r²SCAN+rVV10", "program": "dft", "energy_above_hull_meV_per_atom": 75, "magnetic_order": "none"}, "notes_on_the_results": {"notes": ["The electrons' response keeps r²SCAN's own gap, which is about 1.0 eV on its k-mesh, though a mesh can miss the band edges. The cell is clamped, as above its acoustic resonances, so the part that a piezoelectric strain adds is left out.", "The product n³r is largest for about the same light and field as r.", "The ratio of n³r to the clamped permittivity along the field is largest for about the same light and field as r.", "The remaining notes are on the crystal's structure and ground state.", "At its size, the gap in r²SCAN+rVV10 is typically 20 to 40% too narrow, by our tests, and can be under half the real one."]}, "run_times": {"this_property": ["r²SCAN DFPT Raman tensors and χ⁽²⁾ with their ground state (4 atoms, 6×6×6 k-mesh, 10×10×10 k-mesh for the density and further k-points of its own for the field's response): 1.7 min on 16 vCPUs (AMD EPYC).", "r²SCAN+rVV10 finite-difference Γ-point phonons with their ground state (4 atoms, 196 k-points): 13 s on 16 vCPUs (AMD EPYC).", "r²SCAN DFPT permittivity and Born charges with their ground state (4 atoms, 196 k-points, further k-points of its own for the field's response): 26 s on 4 vCPUs (AMD EPYC).", "Together these used 33 vCPU-minutes."]}}